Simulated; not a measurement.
{"formula": "InGa3N4", "space_group": "P3m1", "property": "point defect", "of": {"defect": "Ga on In's site"}, "method": {"name": "r²SCAN supercell at one k-point, searched from several starting structures in PBEsol, corrected for its size, and set against HSE06's band edges", "program": "VASP 6.6.1, with our DFT code for the band edges and the permittivity, and pydefect 0.10.1 for the correction"}, "notes": ["Charges from +2 to −2 were calculated, in a supercell of 72 atoms whose images lie 9.8 Å apart. There, at one mean-value k-point, away from Γ, VASP relaxed 16 defect structures with PBEsol, and then, with r²SCAN, the best at each charge that the defect held. A relaxation stops, often at its first step in the second functional, once it is predicted to gain under 4 meV more in the first or 8 meV in the second, and that gain is counted. One that runs out of steps may have up to 50 meV left. The size correction (after Kumagai and Oba) uses a static permittivity of 10.8 to 11.2 by axis."], "caution": "Some of these results are doubtful; see the notes after them.", "values": {"host_band_gap_eV": 1.86, "stable_charges": [0], "transition_levels": [], "formation_energy_with_fermi_level_at_valence_band_top_eV": {"+1": -0.26, "0": -0.57}, "formation_energy_with_fermi_level_in_mid_gap_eV": -0.57, "growth_for_these_energies": {"chemical_potentials_from_elements_at_0_K_eV": {"Ga": -1.11, "In": 0.0}, "in_equilibrium_with": ["the phases into which the crystal would decompose, in its place", "elemental In", "solid GaN from the Materials Project", "solid InN from the Materials Project"]}}, "structure": {"cell": {"a": 3.267, "c": 10.718}, "sites": [["In", "1a", 0, 0, 0], ["Ga", "1a", 0, 0, 0.4997], ["Ga", "1b", "1/3", "2/3", 0.2605], ["Ga", "1b", "1/3", "2/3", 0.7387], ["N", "1a", 0, 0, 0.2031], ["N", "1a", 0, 0, 0.6814], ["N", "1b", "1/3", "2/3", 0.4422], ["N", "1b", "1/3", "2/3", 0.9181]], "relaxed_in": "r²SCAN", "starting_structure": "a calculated one from the Alexandria database"}, "ground_state": {"method": "r²SCAN", "program": "our DFT code", "energy_above_hull_meV_per_atom": 64, "magnetic_order": "none"}, "notes_on_the_results": {"notes": ["Its formation energy is below zero at every Fermi level, so either the crystal takes up this defect in bulk, or a competing phase that would limit it isn't listed.", "Aligned by the mean electrostatic potential, HSE06's valence-band top lies 0.54 eV below r²SCAN's, and its conduction-band bottom 0.26 eV above r²SCAN's, whose gap is 1.05 eV with the supercell's settings. Unless it is said below, a deep level stays put while those edges move, so its depth changes by that edge's shift.", "The defect is neutral at every Fermi level, with no level in the gap. No positive state was found to be stable in the gap (though the crossing (+1/0) lies only 0.31 eV inside the valence band).", "At a charge of 0, it has 4 N at 1.90 to 2.03 Å, where In had 4 N at 2.08 to 2.18 Å.", "By these energies the crystal can't form from N₂ at 1000 K and 1 bar (−1.03 eV for N), so, of the growths that its competing phases allow, the one that needs the least of that gas is taken, whether or not it is the best. These energies put the crystal 64 meV per atom above its competing phases of other formulas, so it is taken as level with them, which narrows the chemical potentials' range or fixes them.", "With the Fermi level at the valence-band top, the formation energy is 1.59 eV at a charge of +2. By these runs that charge is never stable, and in a larger cell the defect may not keep it.", "No growth is in equilibrium with so unstable a crystal. Its own atoms' chemical potentials are on average 0.06 eV higher than those that are used, and one element's may be many times that, which would shift the formation energies, but not the levels.", "At a charge of +1, where it isn't stable, the last carriers may be the band's own, which only so small a cell holds near the defect. An electron that might trap itself beside it wasn't sought. Only the nearest neighbours are listed, so longer bonds may be left out.", "The remaining notes are on the crystal's structure and ground state.", "At its size, the gap in r²SCAN is typically 20 to 40% too narrow, by our tests, and can be under half the real one."], "on_the_method": {"known_error": "This sort of defect wasn't checked systematically, but donors' levels deeper than 0.1 eV were 0.4 eV from measured ones on average, and anion vacancies' 0.6 eV; formation energies were 0.5 eV off for Schottky and Frenkel pairs, nearly all in halides, and a like calculation of neutral oxygen vacancies was 0.8 eV off."}}, "run_times": {"this_property": ["Our DFT code, r²SCAN single point (8 atoms, 144 k-points): 4 s on 4 vCPUs (AMD EPYC).", "Our DFT code, HSE06 single point (8 atoms, 192 k-points): 21 s on 16 vCPUs (AMD EPYC).", "Our DFT code, r²SCAN single point with band energies (8 atoms, 225 k-points, bands at 4 k-points): 5 s on 4 vCPUs (AMD EPYC).", "Our DFT code, r²SCAN DFPT Γ-point phonons, permittivity and Born charges with their ground state (8 atoms, 225 k-points, 972-point k-mesh for the density and further k-points of its own for the field's response): 68 s on 16 vCPUs (AMD EPYC).", "pydefect, finite-size charge corrections, 16 runs: 2 to 3 s each on 4 vCPUs (AMD EPYC), summing to 37 s.", "Its runs, timed or not, include those on the perfect crystal, and any on an element, but not those behind its hull of competing phases."]}}